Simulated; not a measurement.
{"formula": "MnRh6Zn5", "space_group": "Cmmm", "property": "electric field gradients and quadrupole couplings", "method": {"name": "r²SCAN", "program": "dft", "known_error": "In our tests on 74 crystals, none a known magnet or with a U, 83 quadrupole couplings lay typically 10% from the measured ones, but small ones can be far off, and in four salts with nearly degenerate d orbitals Fe's Mössbauer splittings were mostly 1.6 to 3 times too large."}, "notes": ["The gradients are for atoms at rest. Vzz is the tensor's principal value of largest size. A coupling is the size of eQVzz/h, for the isotope's tabulated quadrupole moment Q (Stone, IAEA, INDC(NDS)-0833, 2021). A site's number counts its element's sites in the structure's order.", "The gradients are those of the magnetic state, whose order, uneven filling of the orbitals or slight distortion can give a site a gradient or an asymmetry that the structure's symmetry forbids. Where it makes a site's atoms differ, the largest is given. An NQR line leaves out the hyperfine field of that order, which would split it.", "The remaining notes are on the crystal's structure and ground state.", "r²SCAN can give a metal moments that are too large, or that the real one lacks, and can choose the wrong order."], "caution": "Some of these results are doubtful; see the notes after them.", "values": {"sites": {"Mn": {"Vzz_1e21_V_per_m2": -0.15, "asymmetry": 0.77, "Vzz_axis": "along c", "isotope": "55Mn", "quadrupole_coupling_size_MHz": 1.2, "highest_NQR_line_MHz": 0.33}, "Rh1": {"Vzz_1e21_V_per_m2": -2.06, "asymmetry": 0.03}, "Rh2": {"Vzz_1e21_V_per_m2": 1.96, "asymmetry": 0.08}, "Zn1": {"Vzz_1e21_V_per_m2": 0.67, "asymmetry": 0.18, "isotope": "67Zn", "quadrupole_coupling_size_MHz": 1.96, "highest_NQR_line_MHz": 0.585}, "Zn2": {"Vzz_1e21_V_per_m2": 0.28, "asymmetry": 0.52, "isotope": "67Zn", "quadrupole_coupling_size_MHz": 0.813, "highest_NQR_line_MHz": 0.233}, "Zn3": {"Vzz_1e21_V_per_m2": -0.23, "asymmetry": 0.74, "isotope": "67Zn", "quadrupole_coupling_size_MHz": 0.675, "highest_NQR_line_MHz": 0.186}}}, "structure": {"cell": {"a": 4.23, "b": 12.673, "c": 5.976}, "sites": [["Mn", "2a", 0, 0, 0], ["Rh", "4l", 0, 0.5, 0.251], ["Rh", "8n", 0, 0.1664, 0.25], ["Zn", "2d", 0, 0, 0.5], ["Zn", "4i", 0, 0.334, 0], ["Zn", "4j", 0, 0.3334, 0.5]], "relaxed_in": "r²SCAN", "starting_structure": "a calculated one from the Alexandria database"}, "ground_state": {"method": "r²SCAN", "program": "dft", "energy_above_hull_meV_per_atom": 0, "magnetic_order": "antiferromagnetic"}, "notes_on_the_results": {"notes": ["At Mn, a coarser mesh of k-points changes the gradient by 13%.", "By Löwdin's projections, Mn's d orbitals hold 5.51 electrons, and dxy + dx²−y² − (dxz + dyz)/2 − dz² is 0.00, with z along the axis of Vzz. These counts move charge from anions to cations, so they compare only between sites with like neighbours, and to about 0.03 electron. A positive imbalance makes Vzz more positive, but uneven p orbitals, which aren't counted, often outweigh it.", "At Rh1, Rh2, Zn1, Zn2 and Zn3, a coarser mesh of k-points may change the gradient by up to a quarter, or by 0.04 × 10²¹ V/m² where it is small."]}, "run_times": {"this_property": ["r²SCAN single point with electric field gradients, 2 runs (24 atoms, spin-polarised): 52 s (288 k-points) and 69 s (576 k-points) on 16 vCPUs (AMD EPYC).", "r²SCAN single point (24 atoms, 288 k-points, spin-polarised): 61 s on 16 vCPUs (AMD EPYC).", "Together these used 49 vCPU-minutes."]}}